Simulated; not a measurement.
{"formula": "CoP3", "space_group": "Im-3", "property": "relaxed structure and ground state", "method": {"name": "LDA", "program": "dft", "in_general": "The crystal is relaxed with density functional theory in a plane-wave PAW code, using LDA, the local density approximation, with spin. DFT starts from a learned potential's guess (PET-MAD or PET-OMat) where that lies near the starting structure, and from the starting structure too where the guess goes far. A few collinear magnetic orders are tried wherever a moment survives, and the relaxation keeps the starting symmetry unless such an order lowers it. All this is at 0 K, for perfectly ordered crystals, without zero-point energy, spin–orbit coupling, a Hubbard U or long-range dispersion forces.", "caveats": ["Its PAW files were made for PBE, and in tests two programs' LDA formation energies typically differed by 0.01 eV per atom, and by 0.02 in oxides."]}, "values": {"volume_Å3_per_atom": 13.68, "density_g_per_cm3": 4.61, "formation_energy_eV_per_atom": -0.666, "band_gap_eV": 0.0, "magnetic_order": "none"}, "structure": {"cell": {"a": 7.593}, "sites": [["Co", "8c", 0.25, 0.25, 0.25], ["P", "24g", 0, 0.1474, 0.3467]], "relaxed_in": "LDA", "starting_structure": "a measured one from the Crystallography Open Database", "before_relaxation": {"space_group": "Im-3", "cell": {"a": 7.711}, "sites": [["Co", "8c", 0.25, 0.25, 0.25], ["P", "24g", 0, 0.1451, 0.349]]}}, "measured": ["Measured at an unlisted temperature: a = 7.711 Å (Jeitschko et al., Zeitschrift für anorganische und allgemeine Chemie 626, 1112, 2000; COD 1526482). The relaxed volume is 4.5% smaller. In the measured cell, the relaxed fractional coordinates put every atom within 0.03 Å of its measured place."], "notes_on_the_results": {"notes": ["Relaxed CoP₃: space group Im-3, 16 atoms in the primitive cell, 13.68 Å³ per atom, 4.61 g/cm³", "Neighbours: Co has 6 P at 2.18 Å [CoP₆ octahedron, angles 84 to 96°]. P has 2 Co at 2.18 Å and 2 P at 2.24 and 2.33 Å. The shortest Co–Co distance is 3.80 Å.", "Formation energy: −0.666 eV per atom, from ferromagnetic hcp Co (space group P6_3/mmc) and black P (space group Cmce; measured enthalpies start from red P or else from white P, which lies higher).", "Magnetism: no moments. No lower state came from starting with parallel spins.", "Band gap (LDA): none, as the valence and conduction bands overlap, by at least 0.15 eV. The density of states at the Fermi level, averaged over about 0.1 eV, is 0.03 per eV per atom."]}, "run_times": {"this_calculation": ["LDA single point, 5 runs (16 atoms): from 3 s (6×6×6 k-mesh, light settings) to 10 s (6×6×6 k-mesh, spin-polarised, light settings) on 4 vCPUs (AMD EPYC), summing to 29 s.", "LDA relaxation (16 atoms, 6×6×6 k-mesh, 5 steps): 15 s on 4 vCPUs (AMD EPYC).", "LDA single point with band energies, 2 runs (16 atoms, 6×6×6 k-mesh): 4 s (bands at 12 k-points) and 9 s (bands at 57 k-points) on 4 vCPUs (AMD EPYC).", "LDA single point with band energies (16 atoms, 6×6×6 k-mesh, bands at 214 k-points): 8 s on 16 vCPUs (AMD EPYC).", "Together these used 5.9 vCPU-minutes."]}}